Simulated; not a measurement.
{"formula": "Y4GeCSb", "space_group": "Cmcm", "property": "Mössbauer parameters", "of": {"nucleus": "121Sb"}, "method": {"name": "r²SCAN", "program": "dft", "known_error": "In our tests its isomer shifts missed 16 measured ones by 0.5 mm/s on average, and its quadrupole couplings missed 83 measured ones of various elements, three of them Sb's, by 10% in the median."}, "notes": ["The parameters are for atoms at rest. Velocities are for the γ ray of 37.13 keV. The coupling is eQVzz, for the ground level's tabulated quadrupole moment Q of −543 mb (Stone, IAEA, INDC(NDS)-0833, 2021).", "The isomer shift is against InSb, from the density at the nucleus by a straight line that is fitted to the measured shifts of 16 sites. In our tests that line put InSb itself at +0.47 mm/s, and not at zero. How well it ranks similar crystals hasn't been tested.", "Spin–orbit coupling is left out, which can move the gradients at and beside Sb. In our tests it moved some heavy elements' by next to nothing, and Bi's in Bi₂Se₃ by over half."], "values": {"sites": {"Sb": {"isomer_shift_mm_per_s": 1.79, "quadrupole_coupling_mm_per_s": 4.42, "Vzz_1e21_V_per_m2": -10.1, "asymmetry": 0.12, "Vzz_axis": "along b (towards a neighbouring Y)"}}}, "structure": {"cell": {"a": 6.702, "b": 15.412, "c": 6.713}, "sites": [["Y", "4c", 0, 0.0824, 0.25], ["Y", "4c", 0, 0.4087, 0.25], ["Y", "8d", 0.25, 0.25, 0], ["Ge", "4c", 0, 0.8865, 0.25], ["C", "4c", 0, 0.2471, 0.25], ["Sb", "4c", 0, 0.6071, 0.25]], "relaxed_in": "r²SCAN", "starting_structure": "a calculated one from the Alexandria database"}, "ground_state": {"method": "r²SCAN", "program": "dft", "energy_above_hull_meV_per_atom": 36, "magnetic_order": "none"}, "notes_on_the_results": {"notes": ["By Löwdin's projections, Sb's valence shell holds 1.51 s and 3.99 p electrons, of which the p orbital along the axis of Vzz holds 1.36 electrons, and the two across it 1.31 each on average. These counts move charge from anions to cations, so they compare only between sites with like neighbours, and to about 0.03 electron. In our tests an imbalance of under 0.2 electron followed the gradient poorly. In a few test crystals an s electron was worth about −19 mm/s of shift, and a p electron +1."]}, "run_times": {"this_property": ["r²SCAN single point with electric field gradients, 2 runs (14 atoms): 11 s (288 k-points) and 16 s (640 k-points) on 16 vCPUs (AMD EPYC).", "r²SCAN single point (14 atoms, 288 k-points): 19 s on 16 vCPUs (AMD EPYC).", "Together these used 12 vCPU-minutes."]}}